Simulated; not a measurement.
{"formula": "PrBi2O4Br", "space_group": "P4/mmm", "property": "band gap under pressure", "method": {"name": "r²SCAN, from cells of slightly less and more volume with the shape and atoms relaxed, at 0 K", "program": "our DFT code", "known_error": "In our tests of r²SCAN on nine mostly stiff crystals without moments, the gap's dE/d ln V was on average 1.0 eV from the measured one and its dE/dP 7 meV per GPa, though a soft crystal's error per GPa can be many times that; none of those tests used our PAW files with 4f in the core."}, "notes": ["With 4f held in the core, the band edges are those of the other electrons, and the real crystal may have a 4f level between them.", "The slopes leave out spin–orbit coupling, which can change them.", "The remaining notes are on the crystal's structure and ground state.", "Pr is calculated as trivalent, with its 4f electrons held in the core, so their moment and levels are left out. Its PAW file is pslibrary's, regenerated with an added f projector that was set by agreement with VASP.", "Pr's filled 4f level can really lie above the anions' bands, and narrow the gap greatly.", "The gap in r²SCAN is typically 20 to 30% too narrow, by our tests.", "With spin–orbit coupling a gap in r²SCAN is usually too narrow, so it needn't be nearer the real one than the gap without.", "The ground state's values with spin–orbit coupling are our DFT code's without it, plus the changes that VASP finds in r²SCAN, since our DFT code can't add it with our PAW files that hold 4f electrons in the core."], "caution": "The crystal's structure or ground state is in some doubt; see the notes after the results.", "structure": {"cell": {"a": 3.96, "c": 9.371}, "sites": [["Pr", "1a", 0, 0, 0], ["Bi", "2h", 0.5, 0.5, 0.2731], ["O", "4i", 0, 0.5, 0.1592], ["Br", "1b", 0, 0, 0.5]], "relaxed_in": "r²SCAN", "starting_structure": "a measured one from the Crystallography Open Database"}, "values": {"gap_slope_with_pressure_meV_per_GPa": -43.4, "gap_slope_with_log_volume_eV": 2.7, "least_direct_gap_slope_with_log_volume_eV": 2.31, "hydrostatic_bulk_modulus_GPa": 62.2}, "ground_state": {"method": "r²SCAN", "program": "our DFT code", "energy_above_hull_meV_per_atom": 0, "band_gap_eV": 1.63, "band_gap_with_spin_orbit_eV": 1.46, "magnetic_order_without_4f_moments": "none"}, "notes_on_the_results": {"notes": ["With 2% less and more volume (steps of 0.02 in ln V), and the shape and atoms relaxed, the pressure changes by +1.31 and −1.18 GPa, which is a bulk modulus of 62.2 GPa. Each 1% of volume changes a by 0.18% and c by 0.65%.", "The r²SCAN gap changes by −55 meV when squeezed and by +53 meV when stretched, so dE/d ln V is 2.70 eV and dE/dP is −43.4 meV per GPa.", "The least direct gap changes by −48 meV when squeezed and by +44 meV when stretched, so its dE/d ln V is 2.31 eV and its dE/dP is −37.2 meV per GPa.", "The remaining notes are on the crystal's structure and ground state.", "The ground state's band edges weren't searched for again with spin–orbit coupling, so its gap with that may be too wide."]}, "run_times": {"this_property": ["Our DFT code, r²SCAN relaxation in a fixed cell, 5 runs (8 atoms, 256 k-points): from 10 s (1 step) to 19 s (4 steps) on 4 vCPUs (AMD EPYC), summing to 72 s.", "Our DFT code, r²SCAN single point with band energies, 3 runs (8 atoms, 64 k-points, bands at 24 k-points): 7 to 8 s each on 4 vCPUs (AMD EPYC), summing to 22 s.", "Together these used 6.3 vCPU-minutes."]}}